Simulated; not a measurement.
{"formula": "Ag2Ga10Sn", "space_group": "Fmmm", "property": "Bader charges", "method": {"name": "r²SCAN, with Bader's analysis of the density", "program": "our DFT code", "known_error": "In our tests on over 100 crystals, our DFT code's and VASP's mean charges of an element differed by 0.01 e in the median, and by about 0.3 e at most, in perchlorates, where our DFT code's match a calculation with all the electrons."}, "notes": ["A Bader charge is not an oxidation state: in a salt it's usually smaller, and in an alloy it also counts how the atoms share the space.", "Our own script averages the atoms' charges, and gives any maximum of the density on a bond between two like atoms of a non-metal or metalloid to those atoms.", "Electrons between the atoms, as in an electride, count as an atom's unless the density has a maximum there.", "The values leave out spin–orbit coupling.", "The remaining notes are on the crystal's structure and ground state.", "r²SCAN puts grey tin, the reference for Sn, about 0.1 eV per atom too far below white tin, the metal (against the real difference in Mehl et al., arXiv:2010.07168). So a metal's formation energy can be about 0.1 eV too high for each Sn atom, as our fit to measured intermetallics also finds, with a wide scatter. That changes its energy above the hull only where elemental Sn is a competing phase."], "caution": "The crystal's structure or ground state is in some doubt; see the notes after the results.", "structure": {"cell": {"a": 5.349, "b": 11.727, "c": 15.888}, "sites": [["Ag", "8e", 0.25, 0.25, 0], ["Ga", "8d", 0.25, 0, 0.25], ["Ga", "16m", 0, 0.1082, 0.3933], ["Ga", "16m", 0, 0.1806, 0.1747], ["Sn", "4a", 0, 0, 0]], "relaxed_in": "r²SCAN", "starting_structure": "a calculated one from the Alexandria database"}, "values": {"mean_charges_e": {"Ag": -0.22, "Ga": 0.03, "Sn": 0.16}, "mean_basin_volumes_Å3": {"Ag": 18.6, "Ga": 18.4, "Sn": 27.5}}, "ground_state": {"method": "r²SCAN", "program": "our DFT code", "energy_above_hull_meV_per_atom": 172, "magnetic_order": "none"}, "notes_on_the_results": {"notes": ["The remaining notes are on the crystal's structure and ground state.", "The crystal's relaxation moved far from the starting structure."]}, "run_times": {"this_property": ["Our DFT code, r²SCAN single point with Bader charges (13 atoms, 375 k-points): 13 s on 16 vCPUs (AMD EPYC)."]}}